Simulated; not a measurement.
{"material": "amorphous Ga₀.₈Zr₀.₂O₀.₉₇N₀.₄₂ on 4H-SiC", "family": "amorphous insulators on GaN and silicon carbide", "design": {"channel": "4H-SiC", "host": "Ga", "guest": "Zr", "share": 0.2, "nitrogen": 0.3}, "what": "one periodic stack of amorphous Ga₀.₈Zr₀.₂O₀.₉₇N₀.₄₂ and 4H-SiC(0001), with two interfaces", "formula": "Ga40Zr10C120H24N24O56Si120", "method": "Quenched from the melt with the learned potential PET-MAD, and partly relaxed in r²SCAN with the channel's inner planes held. The barriers use this stack's line-up, HSE06 edges for the channel, and dielectric-dependent PBE0 edges for the vibrating glass. The channel is two mirrored halves, whose backs are capped with hydrogen and face each other across a gap.", "check_against_measurements": {"summary": "Barriers for holes were compared with 18 photoemission values from three groups, mostly of simple oxides on GaN. A change of insulator within one group's values was 0.63 eV off, against 1.03 eV for predicting no change, but among the metal oxides alone it was hardly better than predicting no change. Barriers for electrons failed the same check (1.6 eV off, no better than no change), and oxynitrides, the interface's own dipole and the other properties are unchecked.", "properties": {"barrier for holes": {"bar": "missed, with an error in a change of 0.63 eV, where 0.5 was allowed and predicting no change gives 1.03", "least_change_taken_as_resolved": "0.65 eV"}}, "failed": {"barrier for electrons": "an error in a change of 1.63 eV, against a bar of 0.50 and 1.60 for predicting no change"}}, "known_limit": "Against 12 measured cases on GaN and SiC, ten of this method's conduction edges were within about 0.8 eV, as often high as low. MgO's was about 3 eV too low, and that of an oxide of Al and Ti 1.5 eV too high. So a change in the barrier for electrons between insulators was no better than predicting none.", "caveats": ["By our own rule, a cell is partly crystallised if its cations' strongest Bragg peak is over half a perfect crystal's. Glassy ones have 0.15 to 0.4 of it, and some lie between.", "The hybrid's gaps of these glasses can miss those of real films by about 2 eV either way. Silica's is 9.9 eV against a measured 8.9 (Afanas'ev and Stesmans, 2000), and MgO's barriers on GaN are 2.3 eV for holes and 0.1 for electrons, against a measured 1.2 and 2.8 (Supardan and colleagues, 2019)."], "quench_ps": 14.1, "partly_crystallised": false, "strongest_bragg_peak_of_the_cations": 0.21, "barriers_ev": {"electrons": -0.839, "holes": 1.408}, "r2scan_gap_at_one_k_point_ev": 2.011, "largest_force_left_ev_angstrom": 0.121, "structure_from_learned_potential": {"lattice_angstrom": [[9.228, 5.328, 0.0], [-9.228, 5.328, 0.0], [0.0, 0.0, 46.685]], "sites_fractional": [["Si", 0.0008, 0.5047, 0.5884], ["Si", 0.1679, 0.8378, 0.5876], ["Si", 0.002, 0.0047, 0.5864], ["Si", 0.1662, 0.3374, 0.588], ["Si", 0.3324, 0.6673, 0.5874], ["Si", 0.3342, 0.1702, 0.5876], ["Si", 0.5033, 0.5012, 0.5875], ["Si", 0.6664, 0.8368, 0.5858], ["Si", 0.5032, 0.0007, 0.5889], ["Si", 0.6657, 0.3341, 0.5868], ["Si", 0.8363, 0.6735, 0.5854], ["Si", 0.8342, 0.1683, 0.5862], ["C", 0.1671, 0.6697, 0.5745], ["C", 0.3361, 0.002, 0.5747], ["C", 0.1683, 0.1716, 0.5738], ["C", 0.3346, 0.5019, 0.5747], ["C", 0.4972, 0.8337, 0.5736], ["C", 0.5003, 0.3343, 0.5734], ["C", 0.6676, 0.6692, 0.5732], ["C", 0.8349, 0.0025, 0.5729], ["C", 0.6666, 0.1665, 0.574], ["C", 0.8342, 0.5029, 0.5739], ["C", 0.0039, 0.8385, 0.5733], ["C", 0.0003, 0.3373, 0.574], ["Si", 0.1667, 0.6672, 0.5335], ["Si", 0.3341, 0.0001, 0.5337], ["Si", 0.1671, 0.1679, 0.5333], ["Si", 0.3335, 0.5002, 0.5336], ["Si", 0.4988, 0.8334, 0.5332], ["Si", 0.4998, 0.3334, 0.5332], ["Si", 0.6665, 0.6667, 0.5329], ["Si", 0.8337, 0.0005, 0.5328], ["Si", 0.6661, 0.1661, 0.5333], ["Si", 0.8335, 0.5001, 0.5333], ["Si", 0.001, 0.8344, 0.5329], ["Si", 0.0, 0.3342, 0.5334], ["C", 0.1667, 0.5, 0.5197], ["C", 0.3333, 0.8333, 0.5197], ["C", 0.1667, 1.0, 0.5197], ["C", 0.3333, 0.3333, 0.5197], ["C", 0.5, 0.6667, 0.5197], ["C", 0.5, 0.1667, 0.5197], ["C", 0.6667, 0.5, 0.5197], ["C", 0.8333, 0.8333, 0.5197], ["C", 0.6667, 1.0, 0.5197], ["C", 0.8333, 0.3333, 0.5197], ["C", 0.0, 0.6667, 0.5197], ["C", 0.0, 0.1667, 0.5197], ["Si", 0.1667, 0.5, 0.4791], ["Si", 0.3333, 0.8333, 0.4791], ["Si", 0.1667, 1.0, 0.4791], ["Si", 0.3333, 0.3333, 0.4791], ["Si", 0.5, 0.6667, 0.4791], ["Si", 0.5, 0.1667, 0.4791], ["Si", 0.6667, 0.5, 0.4791], ["Si", 0.8333, 0.8333, 0.4791], ["Si", 0.6667, 1.0, 0.4791], ["Si", 0.8333, 0.3333, 0.4791], ["Si", 0.0, 0.6667, 0.4791], ["Si", 0.0, 0.1667, 0.4791], ["C", 0.1667, 0.6667, 0.4656], ["C", 0.3333, 0.0, 0.4656], ["C", 0.1667, 0.1667, 0.4656], ["C", 0.3333, 0.5, 0.4656], ["C", 0.5, 0.8333, 0.4656], ["C", 0.5, 0.3333, 0.4656], ["C", 0.6667, 0.6667, 0.4656], ["C", 0.8333, 0.0, 0.4656], ["C", 0.6667, 0.1667, 0.4656], ["C", 0.8333, 0.5, 0.4656], ["C", 0.0, 0.8333, 0.4656], ["C", 0.0, 0.3333, 0.4656], ["Si", 0.1667, 0.6667, 0.4252], ["Si", 0.3333, 0.0, 0.4252], ["Si", 0.1667, 0.1667, 0.4252], ["Si", 0.3333, 0.5, 0.4252], ["Si", 0.5, 0.8333, 0.4252], ["Si", 0.5, 0.3333, 0.4252], ["Si", 0.6667, 0.6667, 0.4252], ["Si", 0.8333, 0.0, 0.4252], ["Si", 0.6667, 0.1667, 0.4252], ["Si", 0.8333, 0.5, 0.4252], ["Si", 0.0, 0.8333, 0.4252], ["Si", 0.0, 0.3333, 0.4252], ["C", 1.0, 0.5, 0.4118], ["C", 0.1667, 0.8333, 0.4118], ["C", 0.0, 0.0, 0.4118], ["C", 0.1667, 0.3333, 0.4118], ["C", 0.3333, 0.6667, 0.4118], ["C", 0.3333, 0.1667, 0.4118], ["C", 0.5, 0.5, 0.4118], ["C", 0.6667, 0.8333, 0.4118], ["C", 0.5, 1.0, 0.4118], ["C", 0.6667, 0.3333, 0.4118], ["C", 0.8333, 0.6667, 0.4118], ["C", 0.8333, 0.1667, 0.4118], ["Si", 1.0, 0.5, 0.3713], ["Si", 0.1667, 0.8333, 0.3713], ["Si", 0.0, 0.0, 0.3713], ["Si", 0.1667, 0.3333, 0.3713], ["Si", 0.3333, 0.6667, 0.3713], ["Si", 0.3333, 0.1667, 0.3713], ["Si", 0.5, 0.5, 0.3713], ["Si", 0.6667, 0.8333, 0.3713], ["Si", 0.5, 1.0, 0.3713], ["Si", 0.6667, 0.3333, 0.3713], ["Si", 0.8333, 0.6667, 0.3713], ["Si", 0.8333, 0.1667, 0.3713], ["C", 0.1667, 0.6667, 0.3578], ["C", 0.3333, 0.0, 0.3578], ["C", 0.1667, 0.1667, 0.3578], ["C", 0.3333, 0.5, 0.3578], ["C", 0.5, 0.8333, 0.3578], ["C", 0.5, 0.3333, 0.3578], ["C", 0.6667, 0.6667, 0.3578], ["C", 0.8333, 0.0, 0.3578], ["C", 0.6667, 0.1667, 0.3578], ["C", 0.8333, 0.5, 0.3578], ["C", 0.0, 0.8333, 0.3578], ["C", 0.0, 0.3333, 0.3578], ["H", 0.1667, 0.6667, 0.3348], ["H", 0.3333, 0.0, 0.3348], ["H", 0.1667, 0.1667, 0.3348], ["H", 0.3333, 0.5, 0.3348], ["H", 0.5, 0.8333, 0.3348], ["H", 0.5, 0.3333, 0.3348], ["H", 0.6667, 0.6667, 0.3348], ["H", 0.8333, 0.0, 0.3348], ["H", 0.6667, 0.1667, 0.3348], ["H", 0.8333, 0.5, 0.3348], ["H", 0.0, 0.8333, 0.3348], ["H", 0.0, 0.3333, 0.3348], ["Si", 0.0025, 0.5014, 0.9995], ["Si", 0.168, 0.834, 0.0002], ["Si", 0.001, 0.0031, 0.9996], ["Si", 0.1728, 0.3352, 0.9991], ["Si", 0.3337, 0.6671, 0.0001], ["Si", 0.3288, 0.1608, 0.9998], ["Si", 0.5014, 0.5005, 0.0007], ["Si", 0.6673, 0.834, 0.999], ["Si", 0.5011, 0.0002, 0.9998], ["Si", 0.6653, 0.3316, 0.999], ["Si", 0.8353, 0.6661, 0.9997], ["Si", 0.8342, 0.1682, 0.0016], ["C", 0.1673, 0.6672, 0.0137], ["C", 0.3344, 0.9993, 0.0139], ["C", 0.1664, 0.167, 0.0133], ["C", 0.3352, 0.5004, 0.0137], ["C", 0.5018, 0.8339, 0.013], ["C", 0.4982, 0.3309, 0.0126], ["C", 0.6685, 0.6678, 0.0129], ["C", 0.8335, 0.0002, 0.0133], ["C", 0.6675, 0.1678, 0.0137], ["C", 0.8326, 0.4988, 0.0135], ["C", 0.9998, 0.8353, 0.0128], ["C", 0.004, 0.3342, 0.0128], ["Si", 0.1667, 0.6668, 0.0538], ["Si", 0.3336, 0.9998, 0.0539], ["Si", 0.1665, 0.1667, 0.0539], ["Si", 0.3334, 0.4998, 0.054], ["Si", 0.5003, 0.8335, 0.0536], ["Si", 0.4998, 0.3328, 0.0536], ["Si", 0.667, 0.667, 0.0537], ["Si", 0.8332, 0.9998, 0.0539], ["Si", 0.6667, 0.1672, 0.054], ["Si", 0.8331, 0.4997, 0.0536], ["Si", 0.9997, 0.8336, 0.0536], ["Si", 0.0011, 0.3338, 0.0537], ["C", 0.1667, 0.5, 0.0673], ["C", 0.3333, 0.8333, 0.0673], ["C", 0.1667, 1.0, 0.0673], ["C", 0.3333, 0.3333, 0.0673], ["C", 0.5, 0.6667, 0.0673], ["C", 0.5, 0.1667, 0.0673], ["C", 0.6667, 0.5, 0.0673], ["C", 0.8333, 0.8333, 0.0673], ["C", 0.6667, 1.0, 0.0673], ["C", 0.8333, 0.3333, 0.0673], ["C", 0.0, 0.6667, 0.0673], ["C", 0.0, 0.1667, 0.0673], ["Si", 0.1667, 0.5, 0.1079], ["Si", 0.3333, 0.8333, 0.1079], ["Si", 0.1667, 1.0, 0.1079], ["Si", 0.3333, 0.3333, 0.1079], ["Si", 0.5, 0.6667, 0.1079], ["Si", 0.5, 0.1667, 0.1079], ["Si", 0.6667, 0.5, 0.1079], ["Si", 0.8333, 0.8333, 0.1079], ["Si", 0.6667, 1.0, 0.1079], ["Si", 0.8333, 0.3333, 0.1079], ["Si", 0.0, 0.6667, 0.1079], ["Si", 0.0, 0.1667, 0.1079], ["C", 0.1667, 0.6667, 0.1214], ["C", 0.3333, 0.0, 0.1214], ["C", 0.1667, 0.1667, 0.1214], ["C", 0.3333, 0.5, 0.1214], ["C", 0.5, 0.8333, 0.1214], ["C", 0.5, 0.3333, 0.1214], ["C", 0.6667, 0.6667, 0.1214], ["C", 0.8333, 0.0, 0.1214], ["C", 0.6667, 0.1667, 0.1214], ["C", 0.8333, 0.5, 0.1214], ["C", 0.0, 0.8333, 0.1214], ["C", 0.0, 0.3333, 0.1214], ["Si", 0.1667, 0.6667, 0.1618], ["Si", 0.3333, 0.0, 0.1618], ["Si", 0.1667, 0.1667, 0.1618], ["Si", 0.3333, 0.5, 0.1618], ["Si", 0.5, 0.8333, 0.1618], ["Si", 0.5, 0.3333, 0.1618], ["Si", 0.6667, 0.6667, 0.1618], ["Si", 0.8333, 0.0, 0.1618], ["Si", 0.6667, 0.1667, 0.1618], ["Si", 0.8333, 0.5, 0.1618], ["Si", 0.0, 0.8333, 0.1618], ["Si", 0.0, 0.3333, 0.1618], ["C", 1.0, 0.5, 0.1752], ["C", 0.1667, 0.8333, 0.1752], ["C", 0.0, 0.0, 0.1752], ["C", 0.1667, 0.3333, 0.1752], ["C", 0.3333, 0.6667, 0.1752], ["C", 0.3333, 0.1667, 0.1752], ["C", 0.5, 0.5, 0.1752], ["C", 0.6667, 0.8333, 0.1752], ["C", 0.5, 1.0, 0.1752], ["C", 0.6667, 0.3333, 0.1752], ["C", 0.8333, 0.6667, 0.1752], ["C", 0.8333, 0.1667, 0.1752], ["Si", 1.0, 0.5, 0.2157], ["Si", 0.1667, 0.8333, 0.2157], ["Si", 0.0, 0.0, 0.2157], ["Si", 0.1667, 0.3333, 0.2157], ["Si", 0.3333, 0.6667, 0.2157], ["Si", 0.3333, 0.1667, 0.2157], ["Si", 0.5, 0.5, 0.2157], ["Si", 0.6667, 0.8333, 0.2157], ["Si", 0.5, 1.0, 0.2157], ["Si", 0.6667, 0.3333, 0.2157], ["Si", 0.8333, 0.6667, 0.2157], ["Si", 0.8333, 0.1667, 0.2157], ["C", 0.1667, 0.6667, 0.2292], ["C", 0.3333, 0.0, 0.2292], ["C", 0.1667, 0.1667, 0.2292], ["C", 0.3333, 0.5, 0.2292], ["C", 0.5, 0.8333, 0.2292], ["C", 0.5, 0.3333, 0.2292], ["C", 0.6667, 0.6667, 0.2292], ["C", 0.8333, 0.0, 0.2292], ["C", 0.6667, 0.1667, 0.2292], ["C", 0.8333, 0.5, 0.2292], ["C", 0.0, 0.8333, 0.2292], ["C", 0.0, 0.3333, 0.2292], ["H", 0.1667, 0.6667, 0.2522], ["H", 0.3333, 0.0, 0.2522], ["H", 0.1667, 0.1667, 0.2522], ["H", 0.3333, 0.5, 0.2522], ["H", 0.5, 0.8333, 0.2522], ["H", 0.5, 0.3333, 0.2522], ["H", 0.6667, 0.6667, 0.2522], ["H", 0.8333, 0.0, 0.2522], ["H", 0.6667, 0.1667, 0.2522], ["H", 0.8333, 0.5, 0.2522], ["H", 0.0, 0.8333, 0.2522], ["H", 0.0, 0.3333, 0.2522], ["O", 0.5657, 0.9764, 0.6828], ["Ga", 0.3109, 0.9004, 0.8189], ["Ga", 0.9972, 0.7211, 0.6482], ["N", 0.6866, 0.8015, 0.7203], ["O", 0.1955, 0.8906, 0.8526], ["O", 0.2067, 0.6691, 0.7348], ["O", 0.8318, 0.0256, 0.6707], ["O", 0.3897, 0.1961, 0.7425], ["O", 0.2906, 0.4241, 0.8481], ["O", 0.1474, 0.3153, 0.9069], ["O", 0.3113, 0.0268, 0.679], ["N", 0.0296, 0.6886, 0.9069], ["N", 0.885, 0.6303, 0.8507], ["O", 0.5132, 0.5011, 0.6221], ["N", 0.1203, 0.409, 0.7924], ["O", 0.3734, 0.6617, 0.6823], ["N", 0.772, 0.09, 0.7918], ["O", 0.2443, 0.0015, 0.7914], ["Ga", 0.4514, 0.4198, 0.831], ["O", 0.167, 0.8491, 0.624], ["Ga", 0.2537, 0.4847, 0.8836], ["O", 0.3297, 0.1632, 0.6224], ["O", 0.8046, 0.5494, 0.6657], ["Zr", 0.4263, 0.0518, 0.7158], ["Ga", 0.53, 0.3727, 0.7254], ["O", 0.4517, 0.285, 0.8566], ["Ga", 0.6734, 0.5871, 0.6446], ["Ga", 0.8261, 0.4153, 0.6442], ["Ga", 0.0553, 0.5397, 0.7986], ["N", 0.6408, 0.7123, 0.6662], ["O", 0.1494, 0.1749, 0.6805], ["N", 0.9142, 0.8982, 0.8352], ["Ga", 0.6593, 0.6998, 0.7563], ["Ga", 0.7544, 0.2488, 0.8078], ["Ga", 0.5704, 0.0119, 0.7801], ["O", 0.1669, 0.3619, 0.7352], ["Zr", 0.1582, 0.1604, 0.9305], ["Ga", 0.3427, 0.0189, 0.6401], ["O", 0.4851, 0.0181, 0.8358], ["N", 0.8549, 0.4515, 0.7917], ["N", 1.0, 0.4984, 0.9632], ["Ga", 0.1077, 0.4858, 0.7183], ["O", 0.1615, 0.8327, 0.9658], ["N", 0.7241, 0.8131, 0.8792], ["N", 0.7417, 0.3163, 0.8442], ["Ga", 0.6035, 0.6637, 0.9017], ["O", 0.3266, 0.6631, 0.624], ["O", 0.8982, 0.0791, 0.9123], ["Ga", 0.557, 0.1758, 0.8579], ["O", 0.1204, 0.7292, 0.8068], ["O", 0.6549, 0.8449, 0.6198], ["O", 0.835, 0.6585, 0.9641], ["N", 0.0056, 0.5215, 0.6257], ["Ga", 0.7937, 0.2939, 0.708], ["O", 0.1969, 0.9269, 0.7284], ["Ga", 0.3109, 0.4537, 0.7745], ["O", 0.3614, 0.2489, 0.9181], ["O", 0.0444, 0.0534, 0.7352], ["Ga", 0.2533, 0.3557, 0.6964], ["O", 0.5048, 0.0105, 0.9653], ["Ga", 0.6706, 0.5006, 0.9467], ["Ga", 0.8383, 0.5188, 0.7557], ["Ga", 0.1651, 0.5528, 0.6501], ["O", 0.1203, 0.6753, 0.6734], ["N", 0.983, 0.8357, 0.6831], ["O", 0.8327, 0.1684, 0.9655], ["Ga", 0.7553, 0.4848, 0.8249], ["Zr", 0.0574, 0.9279, 0.766], ["O", 0.9985, 0.0234, 0.9638], ["Ga", 0.8411, 0.9674, 0.8062], ["O", 0.8249, 0.8388, 0.7766], ["O", 0.3191, 0.9505, 0.9129], ["N", 0.6317, 0.5668, 0.8221], ["N", 0.3336, 0.3166, 0.7982], ["Ga", 0.7466, 0.7127, 0.8485], ["O", 0.8384, 0.1664, 0.6218], ["Ga", 0.8094, 0.8456, 0.6853], ["Zr", 0.0092, 0.1603, 0.6476], ["Ga", 0.1333, 0.0138, 0.6978], ["O", 0.4045, 0.8399, 0.7919], ["O", 0.5075, 0.5069, 0.9648], ["O", 0.0041, 0.0162, 0.6216], ["Zr", 0.9769, 0.1876, 0.7548], ["O", 0.0819, 0.001, 0.8979], ["Zr", 0.128, 0.2702, 0.823], ["Ga", 0.3938, 0.1898, 0.7827], ["O", 0.308, 0.14, 0.965], ["Ga", 0.0404, 0.6718, 0.9458], ["O", 0.96, 0.7215, 0.7507], ["O", 0.8563, 0.3276, 0.9093], ["Ga", 0.5227, 0.6387, 0.6997], ["N", 0.4539, 0.6245, 0.7595], ["O", 0.0387, 0.1025, 0.791], ["O", 0.0741, 0.465, 0.8719], ["Ga", 0.6861, 0.0943, 0.6504], ["O", 0.8006, 0.27, 0.6689], ["N", 0.8235, 0.157, 0.7273], ["Ga", 0.5136, 0.3492, 0.8936], ["O", 0.1239, 0.4149, 0.6809], ["O", 0.5686, 0.1877, 0.7862], ["Ga", 0.3492, 0.5201, 0.9459], ["Ga", 0.157, 0.8737, 0.8922], ["O", 0.199, 0.3403, 0.9636], ["O", 0.8448, 0.6915, 0.6207], ["Ga", 0.8376, 0.3355, 0.9482], ["Ga", 0.669, 0.9705, 0.7176], ["O", 0.6654, 0.5188, 0.7491], ["Zr", 0.0525, 0.716, 0.7111], ["O", 0.6034, 0.256, 0.7107], ["N", 0.4069, 0.5769, 0.9083], ["N", 0.6607, 0.3273, 0.9612], ["Ga", 0.0233, 0.798, 0.8333], ["O", 0.6658, 0.331, 0.6216], ["O", 0.1512, 0.339, 0.6233], ["N", 0.924, 0.48, 0.7222], ["O", 0.6806, 0.845, 0.9637], ["N", 0.6694, 0.5236, 0.9068], ["Ga", 0.915, 0.974, 0.8766], ["Ga", 0.3832, 0.7531, 0.7549], ["Zr", 0.5039, 0.7932, 0.6513], ["Zr", 0.4482, 0.1096, 0.9355], ["N", 0.5073, 0.9471, 0.7409], ["O", 0.5668, 0.2025, 0.898], ["O", 0.3352, 0.6585, 0.9657], ["N", 0.5032, 0.9952, 0.6274], ["Ga", 0.8233, 0.0053, 0.9471], ["Ga", 0.9668, 0.2626, 0.8907], ["O", 0.979, 0.1679, 0.8571], ["Zr", 0.9093, 0.5152, 0.8832], ["N", 0.4464, 0.4398, 0.7005]]}, "structure_after_r2scan": {"lattice_angstrom": [[9.228, 5.328, 0.0], [-9.228, 5.328, 0.0], [0.0, 0.0, 46.685]], "sites_fractional": [["Si", 0.0019, 0.5038, 0.5889], ["Si", 0.1676, 0.8362, 0.5873], ["Si", 0.0023, 0.0036, 0.5864], ["Si", 0.1668, 0.3357, 0.5879], ["Si", 0.3321, 0.6663, 0.5866], ["Si", 0.3349, 0.1689, 0.5876], ["Si", 0.5025, 0.5, 0.587], ["Si", 0.6673, 0.8356, 0.5854], ["Si", 0.5042, 0.9995, 0.5885], ["Si", 0.6663, 0.3349, 0.5868], ["Si", 0.8353, 0.6714, 0.5854], ["Si", 0.8348, 0.168, 0.5863], ["C", 0.1666, 0.6687, 0.5743], ["C", 0.3362, 0.0007, 0.5746], ["C", 0.1691, 0.1703, 0.5738], ["C", 0.3341, 0.5006, 0.5743], ["C", 0.4983, 0.8329, 0.5732], ["C", 0.5003, 0.3334, 0.5733], ["C", 0.6677, 0.6683, 0.573], ["C", 0.8354, 0.0022, 0.5729], ["C", 0.6676, 0.1672, 0.5741], ["C", 0.8352, 0.5024, 0.574], ["C", 0.0031, 0.837, 0.5735], ["C", 0.0009, 0.3367, 0.5742], ["Si", 0.1663, 0.6668, 0.5334], ["Si", 0.3341, 0.9998, 0.5336], ["Si", 0.1673, 0.1678, 0.5333], ["Si", 0.3333, 0.4997, 0.5334], ["Si", 0.499, 0.8332, 0.533], ["Si", 0.4998, 0.3331, 0.5332], ["Si", 0.6666, 0.6665, 0.5329], ["Si", 0.8339, 0.0005, 0.5328], ["Si", 0.6663, 0.1662, 0.5333], ["Si", 0.8338, 0.5, 0.5333], ["Si", 0.0008, 0.8342, 0.5329], ["Si", 0.0001, 0.3342, 0.5335], ["C", 0.1667, 0.5, 0.5197], ["C", 0.3333, 0.8333, 0.5197], ["C", 0.1667, 1.0, 0.5197], ["C", 0.3333, 0.3333, 0.5197], ["C", 0.5, 0.6667, 0.5197], ["C", 0.5, 0.1667, 0.5197], ["C", 0.6667, 0.5, 0.5197], ["C", 0.8333, 0.8333, 0.5197], ["C", 0.6667, 1.0, 0.5197], ["C", 0.8333, 0.3333, 0.5197], ["C", 0.0, 0.6667, 0.5197], ["C", 0.0, 0.1667, 0.5197], ["Si", 0.1667, 0.5, 0.4791], ["Si", 0.3333, 0.8333, 0.4791], ["Si", 0.1667, 1.0, 0.4791], ["Si", 0.3333, 0.3333, 0.4791], ["Si", 0.5, 0.6667, 0.4791], ["Si", 0.5, 0.1667, 0.4791], ["Si", 0.6667, 0.5, 0.4791], ["Si", 0.8333, 0.8333, 0.4791], ["Si", 0.6667, 1.0, 0.4791], ["Si", 0.8333, 0.3333, 0.4791], ["Si", 0.0, 0.6667, 0.4791], ["Si", 0.0, 0.1667, 0.4791], ["C", 0.1667, 0.6667, 0.4656], ["C", 0.3333, 0.0, 0.4656], ["C", 0.1667, 0.1667, 0.4656], ["C", 0.3333, 0.5, 0.4656], ["C", 0.5, 0.8333, 0.4656], ["C", 0.5, 0.3333, 0.4656], ["C", 0.6667, 0.6667, 0.4656], ["C", 0.8333, 0.0, 0.4656], ["C", 0.6667, 0.1667, 0.4656], ["C", 0.8333, 0.5, 0.4656], ["C", 0.0, 0.8333, 0.4656], ["C", 0.0, 0.3333, 0.4656], ["Si", 0.1667, 0.6667, 0.4252], ["Si", 0.3333, 0.0, 0.4252], ["Si", 0.1667, 0.1667, 0.4252], ["Si", 0.3333, 0.5, 0.4252], ["Si", 0.5, 0.8333, 0.4252], ["Si", 0.5, 0.3333, 0.4252], ["Si", 0.6667, 0.6667, 0.4252], ["Si", 0.8333, 0.0, 0.4252], ["Si", 0.6667, 0.1667, 0.4252], ["Si", 0.8333, 0.5, 0.4252], ["Si", 0.0, 0.8333, 0.4252], ["Si", 0.0, 0.3333, 0.4252], ["C", 1.0, 0.5, 0.4118], ["C", 0.1667, 0.8333, 0.4118], ["C", 0.0, 0.0, 0.4118], ["C", 0.1667, 0.3333, 0.4118], ["C", 0.3333, 0.6667, 0.4118], ["C", 0.3333, 0.1667, 0.4118], ["C", 0.5, 0.5, 0.4118], ["C", 0.6667, 0.8333, 0.4118], ["C", 0.5, 1.0, 0.4118], ["C", 0.6667, 0.3333, 0.4118], ["C", 0.8333, 0.6667, 0.4118], ["C", 0.8333, 0.1667, 0.4118], ["Si", 1.0, 0.5, 0.3713], ["Si", 0.1667, 0.8333, 0.3713], ["Si", 0.0, 0.0, 0.3713], ["Si", 0.1667, 0.3333, 0.3713], ["Si", 0.3333, 0.6667, 0.3713], ["Si", 0.3333, 0.1667, 0.3713], ["Si", 0.5, 0.5, 0.3713], ["Si", 0.6667, 0.8333, 0.3713], ["Si", 0.5, 1.0, 0.3713], ["Si", 0.6667, 0.3333, 0.3713], ["Si", 0.8333, 0.6667, 0.3713], ["Si", 0.8333, 0.1667, 0.3713], ["C", 0.1667, 0.6667, 0.3578], ["C", 0.3333, 0.0, 0.3578], ["C", 0.1667, 0.1667, 0.3578], ["C", 0.3333, 0.5, 0.3578], ["C", 0.5, 0.8333, 0.3578], ["C", 0.5, 0.3333, 0.3578], ["C", 0.6667, 0.6667, 0.3578], ["C", 0.8333, 0.0, 0.3578], ["C", 0.6667, 0.1667, 0.3578], ["C", 0.8333, 0.5, 0.3578], ["C", 0.0, 0.8333, 0.3578], ["C", 0.0, 0.3333, 0.3578], ["H", 0.1667, 0.6667, 0.3348], ["H", 0.3333, 0.0, 0.3348], ["H", 0.1667, 0.1667, 0.3348], ["H", 0.3333, 0.5, 0.3348], ["H", 0.5, 0.8333, 0.3348], ["H", 0.5, 0.3333, 0.3348], ["H", 0.6667, 0.6667, 0.3348], ["H", 0.8333, 0.0, 0.3348], ["H", 0.6667, 0.1667, 0.3348], ["H", 0.8333, 0.5, 0.3348], ["H", 0.0, 0.8333, 0.3348], ["H", 0.0, 0.3333, 0.3348], ["Si", 0.9999, 0.4989, 0.9995], ["Si", 0.1656, 0.8318, 0.0002], ["Si", 0.998, 0.0007, 0.9996], ["Si", 0.17, 0.3325, 0.9994], ["Si", 0.3315, 0.6654, 1.0], ["Si", 0.3266, 0.159, 0.0002], ["Si", 0.4991, 0.4989, 0.0009], ["Si", 0.6648, 0.8313, 0.9992], ["Si", 0.4992, 0.9974, 1.0], ["Si", 0.6621, 0.3289, 0.9993], ["Si", 0.8327, 0.6638, 0.9998], ["Si", 0.8319, 0.1656, 0.0016], ["C", 0.1655, 0.6653, 0.0136], ["C", 0.3326, 0.9973, 0.0138], ["C", 0.1641, 0.1645, 0.0134], ["C", 0.3331, 0.4987, 0.0136], ["C", 0.4996, 0.8315, 0.0131], ["C", 0.4957, 0.3295, 0.0127], ["C", 0.6665, 0.6657, 0.013], ["C", 0.8313, 0.9982, 0.0133], ["C", 0.6656, 0.1655, 0.0137], ["C", 0.8307, 0.4969, 0.0134], ["C", 0.9977, 0.8335, 0.0127], ["C", 0.0017, 0.3319, 0.0128], ["Si", 0.1663, 0.6664, 0.0538], ["Si", 0.3332, 0.9992, 0.0539], ["Si", 0.166, 0.1662, 0.0539], ["Si", 0.3331, 0.4996, 0.0539], ["Si", 0.4999, 0.833, 0.0536], ["Si", 0.4993, 0.3325, 0.0536], ["Si", 0.6667, 0.6666, 0.0537], ["Si", 0.8329, 0.9994, 0.0539], ["Si", 0.6664, 0.1668, 0.054], ["Si", 0.8327, 0.4993, 0.0537], ["Si", 0.9993, 0.8333, 0.0536], ["Si", 0.0007, 0.3334, 0.0537], ["C", 0.1667, 0.5, 0.0673], ["C", 0.3333, 0.8333, 0.0673], ["C", 0.1667, 1.0, 0.0673], ["C", 0.3333, 0.3333, 0.0673], ["C", 0.5, 0.6667, 0.0673], ["C", 0.5, 0.1667, 0.0673], ["C", 0.6667, 0.5, 0.0673], ["C", 0.8333, 0.8333, 0.0673], ["C", 0.6667, 1.0, 0.0673], ["C", 0.8333, 0.3333, 0.0673], ["C", 0.0, 0.6667, 0.0673], ["C", 0.0, 0.1667, 0.0673], ["Si", 0.1667, 0.5, 0.1079], ["Si", 0.3333, 0.8333, 0.1079], ["Si", 0.1667, 1.0, 0.1079], ["Si", 0.3333, 0.3333, 0.1079], ["Si", 0.5, 0.6667, 0.1079], ["Si", 0.5, 0.1667, 0.1079], ["Si", 0.6667, 0.5, 0.1079], ["Si", 0.8333, 0.8333, 0.1079], ["Si", 0.6667, 1.0, 0.1079], ["Si", 0.8333, 0.3333, 0.1079], ["Si", 0.0, 0.6667, 0.1079], ["Si", 0.0, 0.1667, 0.1079], ["C", 0.1667, 0.6667, 0.1214], ["C", 0.3333, 0.0, 0.1214], ["C", 0.1667, 0.1667, 0.1214], ["C", 0.3333, 0.5, 0.1214], ["C", 0.5, 0.8333, 0.1214], ["C", 0.5, 0.3333, 0.1214], ["C", 0.6667, 0.6667, 0.1214], ["C", 0.8333, 0.0, 0.1214], ["C", 0.6667, 0.1667, 0.1214], ["C", 0.8333, 0.5, 0.1214], ["C", 0.0, 0.8333, 0.1214], ["C", 0.0, 0.3333, 0.1214], ["Si", 0.1667, 0.6667, 0.1618], ["Si", 0.3333, 0.0, 0.1618], ["Si", 0.1667, 0.1667, 0.1618], ["Si", 0.3333, 0.5, 0.1618], ["Si", 0.5, 0.8333, 0.1618], ["Si", 0.5, 0.3333, 0.1618], ["Si", 0.6667, 0.6667, 0.1618], ["Si", 0.8333, 0.0, 0.1618], ["Si", 0.6667, 0.1667, 0.1618], ["Si", 0.8333, 0.5, 0.1618], ["Si", 0.0, 0.8333, 0.1618], ["Si", 0.0, 0.3333, 0.1618], ["C", 1.0, 0.5, 0.1752], ["C", 0.1667, 0.8333, 0.1752], ["C", 0.0, 0.0, 0.1752], ["C", 0.1667, 0.3333, 0.1752], ["C", 0.3333, 0.6667, 0.1752], ["C", 0.3333, 0.1667, 0.1752], ["C", 0.5, 0.5, 0.1752], ["C", 0.6667, 0.8333, 0.1752], ["C", 0.5, 1.0, 0.1752], ["C", 0.6667, 0.3333, 0.1752], ["C", 0.8333, 0.6667, 0.1752], ["C", 0.8333, 0.1667, 0.1752], ["Si", 1.0, 0.5, 0.2157], ["Si", 0.1667, 0.8333, 0.2157], ["Si", 0.0, 0.0, 0.2157], ["Si", 0.1667, 0.3333, 0.2157], ["Si", 0.3333, 0.6667, 0.2157], ["Si", 0.3333, 0.1667, 0.2157], ["Si", 0.5, 0.5, 0.2157], ["Si", 0.6667, 0.8333, 0.2157], ["Si", 0.5, 1.0, 0.2157], ["Si", 0.6667, 0.3333, 0.2157], ["Si", 0.8333, 0.6667, 0.2157], ["Si", 0.8333, 0.1667, 0.2157], ["C", 0.1667, 0.6667, 0.2292], ["C", 0.3333, 0.0, 0.2292], ["C", 0.1667, 0.1667, 0.2292], ["C", 0.3333, 0.5, 0.2292], ["C", 0.5, 0.8333, 0.2292], ["C", 0.5, 0.3333, 0.2292], ["C", 0.6667, 0.6667, 0.2292], ["C", 0.8333, 0.0, 0.2292], ["C", 0.6667, 0.1667, 0.2292], ["C", 0.8333, 0.5, 0.2292], ["C", 0.0, 0.8333, 0.2292], ["C", 0.0, 0.3333, 0.2292], ["H", 0.1667, 0.6667, 0.2522], ["H", 0.3333, 0.0, 0.2522], ["H", 0.1667, 0.1667, 0.2522], ["H", 0.3333, 0.5, 0.2522], ["H", 0.5, 0.8333, 0.2522], ["H", 0.5, 0.3333, 0.2522], ["H", 0.6667, 0.6667, 0.2522], ["H", 0.8333, 0.0, 0.2522], ["H", 0.6667, 0.1667, 0.2522], ["H", 0.8333, 0.5, 0.2522], ["H", 0.0, 0.8333, 0.2522], ["H", 0.0, 0.3333, 0.2522], ["O", 0.5562, 0.9513, 0.6816], ["Ga", 0.2901, 0.8811, 0.8194], ["Ga", 0.9956, 0.7071, 0.6468], ["N", 0.6665, 0.7797, 0.7195], ["O", 0.1772, 0.8844, 0.853], ["O", 0.1894, 0.6537, 0.7335], ["O", 0.8246, 0.0153, 0.669], ["O", 0.3686, 0.1781, 0.7431], ["O", 0.2734, 0.4044, 0.8491], ["O", 0.1254, 0.2961, 0.9075], ["O", 0.311, 0.0158, 0.6777], ["N", 0.0186, 0.6835, 0.9074], ["N", 0.8657, 0.6111, 0.851], ["O", 0.5096, 0.5, 0.6216], ["N", 0.0999, 0.3891, 0.7939], ["O", 0.355, 0.6334, 0.677], ["N", 0.7499, 0.0689, 0.7914], ["O", 0.2207, 0.9788, 0.7909], ["Ga", 0.4339, 0.4005, 0.8316], ["O", 0.1673, 0.8453, 0.6237], ["Ga", 0.2348, 0.4651, 0.8845], ["O", 0.3318, 0.1591, 0.6223], ["O", 0.802, 0.5378, 0.6662], ["Zr", 0.4066, 0.0347, 0.7172], ["Ga", 0.5118, 0.3554, 0.7266], ["O", 0.4406, 0.2689, 0.8572], ["Ga", 0.6703, 0.5718, 0.6442], ["Ga", 0.8253, 0.4041, 0.6446], ["Ga", 0.0351, 0.5189, 0.8011], ["N", 0.633, 0.6964, 0.6654], ["O", 0.1372, 0.1589, 0.6815], ["N", 0.8941, 0.8797, 0.8354], ["Ga", 0.6379, 0.6807, 0.7562], ["Ga", 0.7327, 0.2278, 0.8075], ["Ga", 0.5489, 0.9906, 0.7799], ["O", 0.1443, 0.3448, 0.7369], ["Zr", 0.1561, 0.1556, 0.9316], ["Ga", 0.3464, 0.0136, 0.639], ["O", 0.4634, 0.9946, 0.8367], ["N", 0.8368, 0.4321, 0.7921], ["N", 0.9951, 0.4939, 0.9629], ["Ga", 0.0864, 0.4679, 0.7191], ["O", 0.1576, 0.8292, 0.9656], ["N", 0.7024, 0.7947, 0.8785], ["N", 0.7237, 0.2947, 0.8438], ["Ga", 0.588, 0.6458, 0.9016], ["O", 0.3243, 0.6626, 0.6225], ["O", 0.8585, 0.0598, 0.9103], ["Ga", 0.5413, 0.1548, 0.8584], ["O", 0.1028, 0.708, 0.8094], ["O", 0.6592, 0.8448, 0.6196], ["O", 0.8313, 0.6542, 0.964], ["N", 0.0075, 0.5202, 0.6268], ["Ga", 0.7735, 0.275, 0.7086], ["O", 0.1756, 0.9142, 0.726], ["Ga", 0.2912, 0.435, 0.7761], ["O", 0.3553, 0.2431, 0.9182], ["O", 0.012, 0.0361, 0.7372], ["Ga", 0.2312, 0.335, 0.6996], ["O", 0.5024, 0.0043, 0.9653], ["Ga", 0.6644, 0.4946, 0.9471], ["Ga", 0.8236, 0.5045, 0.7566], ["Ga", 0.1725, 0.5505, 0.6525], ["O", 0.1151, 0.668, 0.6747], ["N", 0.9708, 0.8213, 0.6808], ["O", 0.8294, 0.1651, 0.9654], ["Ga", 0.7366, 0.4643, 0.8256], ["Zr", 0.034, 0.9131, 0.7655], ["O", 0.9928, 0.0207, 0.9635], ["Ga", 0.8214, 0.9485, 0.8066], ["O", 0.8027, 0.8182, 0.7768], ["O", 0.3026, 0.9467, 0.9137], ["N", 0.6133, 0.5473, 0.8218], ["N", 0.3139, 0.2964, 0.7991], ["Ga", 0.7273, 0.6943, 0.8482], ["O", 0.8395, 0.1679, 0.6221], ["Ga", 0.7995, 0.8359, 0.6843], ["Zr", 0.0088, 0.159, 0.6474], ["Ga", 0.1322, 0.9935, 0.692], ["O", 0.382, 0.821, 0.7917], ["O", 0.5043, 0.5046, 0.9648], ["O", 0.0049, 0.0157, 0.6216], ["Zr", 0.9513, 0.1691, 0.7561], ["O", 0.0618, 0.9927, 0.899], ["Zr", 0.1094, 0.2506, 0.8242], ["Ga", 0.3708, 0.1683, 0.7834], ["O", 0.3044, 0.1363, 0.9653], ["Ga", 0.0298, 0.6679, 0.9466], ["O", 0.9457, 0.7061, 0.7509], ["O", 0.8429, 0.3206, 0.9099], ["Ga", 0.5085, 0.618, 0.6974], ["N", 0.4332, 0.6059, 0.7607], ["O", 0.0169, 0.0846, 0.7921], ["O", 0.0578, 0.4506, 0.8725], ["Ga", 0.6848, 0.0794, 0.6507], ["O", 0.7827, 0.2554, 0.6695], ["N", 0.8007, 0.136, 0.7275], ["Ga", 0.5083, 0.336, 0.8939], ["O", 0.1056, 0.3955, 0.6823], ["O", 0.5454, 0.1653, 0.7864], ["Ga", 0.3429, 0.5151, 0.9466], ["Ga", 0.1412, 0.8698, 0.8927], ["O", 0.1951, 0.3352, 0.9636], ["O", 0.8413, 0.6844, 0.6208], ["Ga", 0.8307, 0.3305, 0.9489], ["Ga", 0.6488, 0.9487, 0.7177], ["O", 0.6507, 0.5038, 0.7492], ["Zr", 0.026, 0.6958, 0.7102], ["O", 0.5839, 0.2376, 0.7121], ["N", 0.3918, 0.5579, 0.9084], ["N", 0.6537, 0.3215, 0.9615], ["Ga", 0.0045, 0.7814, 0.8343], ["O", 0.6669, 0.3389, 0.6216], ["O", 0.1514, 0.334, 0.6232], ["N", 0.9047, 0.4614, 0.7228], ["O", 0.6771, 0.8391, 0.9639], ["N", 0.6626, 0.5117, 0.9069], ["Ga", 0.8915, 0.9584, 0.8775], ["Ga", 0.3609, 0.7323, 0.7549], ["Zr", 0.5023, 0.7822, 0.6493], ["Zr", 0.4407, 0.0996, 0.9364], ["N", 0.4868, 0.9259, 0.7406], ["O", 0.5556, 0.1859, 0.8982], ["O", 0.3318, 0.6561, 0.9655], ["N", 0.5052, 0.991, 0.6269], ["Ga", 0.8153, 0.0006, 0.9471], ["Ga", 0.9454, 0.2469, 0.8911], ["O", 0.9602, 0.1527, 0.857], ["Zr", 0.8976, 0.5089, 0.885], ["N", 0.4255, 0.4213, 0.7022]]}, "definitions": "The barrier for holes is the channel's valence edge less the insulator's, and that for electrons is the insulator's conduction edge less the channel's. By our own rule, the glass's valence edge passes over one filled level for every 20 anions, which in oxides usually puts it 0.2 to 0.7 eV under the highest, and with nitrogen can put it further. Its conduction edge passes over up to as many empty levels that are spread over fewer than ten atoms.", "run_times": ["r²SCAN and HSE06 on the channel's crystal (8 atoms): 8 s on 16 vCPUs (Intel Xeon).", "melt, quench and vibrations of the glass with PET-MAD, 6 runs (122 atoms): 2,583 to 2,715 s each on 4 vCPUs (AMD EPYC).", "r²SCAN relaxation of the glass in the DFT code, 6 runs (122 atoms): 161 to 732 s each on 16 vCPUs (AMD EPYC, Intel Xeon).", "levels of the glass in the DFT code, once with HSE06 and twice with dielectric-dependent PBE0, 6 runs (122 atoms): 351 to 738 s each on 16 vCPUs (AMD EPYC, Intel Xeon).", "melt and quench of the insulator on the channel with PET-MAD, 10 runs (298 atoms): 1,247 to 2,070 s each on 16 vCPUs (AMD EPYC, Intel Xeon).", "r²SCAN relaxation of the stack in the DFT code, 10 runs (394 atoms): 254 to 827 s each on 16 vCPUs (AMD EPYC, Intel Xeon)."]}